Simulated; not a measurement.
{"material": "amorphous SiO₂/largely crystalline HfO₂ with an oxide layer of 50% Nb and 50% Ti", "family": "dipole layers between amorphous silica and largely crystalline hafnia", "design": {"dopant": "Nb", "codopant": "Ti", "share": 50}, "added_cations_1e14_per_cm2": {"Nb": 3.63, "Ti": 3.63}, "method": "Learned potentials made this structure. NEP89 quenched the two films, and PET-MAD relaxed them, and then, with every mass set to 25 u, melted the middle of the stack at 5000 K, held it at 3200 K for 4.5 ps, cooled it to 1400 K in 9 ps and then to 100 K, and relaxed it. r²SCAN at 500 eV (PAW, Γ point, dipole correction) then relaxed it for up to 12 steps, towards 0.12 eV/Å. Atoms tagged 0 stayed where the potentials put them, and those tagged 2 moved as one body. The undoped stacks' and crystalline oxides' values were calculated beforehand in the DFT code, with the same PAW files. A threshold shift is the vacuum step of a blank, which is the same stack with a layer of HfO₂, less this stack's.", "check_against_measurements": "This method missed its check: for six elements, differences between mean shifts were 0.32 V off, where 0.25 was allowed and predicting no change gives 0.44. That supports a large change's direction, and not its size. The other quantities are unchecked. No measured shift was compared for Nb. Measured with Ti alone, in other stacks: about +0.25 V for 1 nm of its oxide (Maeng et al., Applied Physics Letters 96, 082905, 2010).", "limits": "There is no silicon channel, gate metal or fixed charge, and the layer was put at the interface by hand. The potentials have no explicit long-range electrostatics. PET-MAD's energies favour large dipoles more than r²SCAN's do, so it probably exaggerates differences between layers. The slab's free faces can set its gap. The melt's height is fixed by an assumed volume for each oxide, which the added thickness mostly repeats.", "note": "This is one small glass. Its step scatters from glass to glass by 0.6 to 1.2 V, depending on the layer, so only the mean of many is a prediction. A state's shares are as the DFT code divides it among the atoms, and another division would give other shares.", "zero_of_the_shifts": "The blank only adds HfO₂ to HfO₂, which should shift nothing, yet its vacuum step lies 0.26 ± 0.05 V from that of the stack with no layer, for an unknown cause. So the zero of these shifts is unsure by about that much, and those from the blank were mostly more negative than the measured ones. This layer's mean shift is negative from the blank and positive from the stack with no layer, so the calculation doesn't show which way it moves a threshold.", "threshold_shift_of_all_cells_V": {"mean": -0.101, "standard_error": 0.06, "cells": 127, "mean_from_the_stack_with_no_layer": 0.162}, "r2SCAN": {"vacuum_step_hafnia_less_silica_eV": -1.808, "slab_gap_eV": 2.977, "highest_filled_state_shares": {"Si": 0.0, "O": 0.94, "Hf": 0.01, "Ti": 0.02, "Nb": 0.01}, "lowest_empty_state_shares": {"Si": 0.0, "O": 0.31, "Hf": 0.05, "Ti": 0.05, "Nb": 0.59}, "threshold_shift_V": 0.024, "largest_force_left_eV_per_angstrom": 0.095, "dopants": {"Nb": {"effective_coordination_number": 4.55, "oxygen_bond_angstrom": 1.912, "share_of_its_oxygens_on_Si": 0.17, "share_of_its_oxygens_on_Hf": 0.56}, "Ti": {"effective_coordination_number": 4.48, "oxygen_bond_angstrom": 1.882, "share_of_its_oxygens_on_Si": 0.26, "share_of_its_oxygens_on_Hf": 0.58}}, "Si_O_Si_bridges": 42, "oxygens_on_one_Si": 12, "O_O_bonds": 0}, "structure_from_the_learned_potentials": {"cell_angstrom": [10.5, 10.5, 30.0], "elements": "Si Si Si O O Si O Si O O O O O Si O Si O Si O O O Si O O Si O O O O O Si Si Si O Si Si O Si O O O O Si O Si O O O O O Si Si O O O Si Si O O O Si O O Si O O O O O O O O O O Hf O Hf Hf Hf O O Hf O O O O O O Hf Hf O Hf Hf O O Hf Hf O O Hf Hf Hf O O O Hf O Hf O Hf Hf O O O O O Hf O O Hf O O O O O O O O O O Hf O O O O O Hf O O Hf O O O Hf Ti O O O O O O O O O Nb O O Ti Ti O Nb Nb O O O O O Ti O Nb", "tags": "01111111100001010101110111110010001100111110011111000000000100001001011121112222112112211221212212122121211122121112112211112121121122212122222111111111111111111111111111", "positions_angstrom": [[6.223, 4.49, 6.833], [6.204, 4.441, 9.872], [8.355, 2.701, 10.852], [3.61, 2.912, 12.124], [8.24, 9.762, 16.485], [1.634, 5.92, 10.443], [1.14, 4.906, 9.321], [0.762, 10.276, 12.341], [0.452, 6.979, 10.874], [4.187, 0.811, 6.182], [7.568, 8.087, 6.284], [6.368, 3.982, 8.361], [7.666, 4.291, 6.085], [5.518, 6.76, 12.731], [9.73, 7.758, 7.765], [3.277, 1.34, 11.984], [4.166, 2.169, 8.376], [7.663, 2.414, 13.794], [9.373, 4.705, 8.019], [8.519, 2.346, 12.41], [6.443, 0.594, 18.997], [3.119, 8.639, 17.199], [4.89, 8.663, 6.637], [3.802, 0.626, 13.33], [8.353, 9.347, 11.794], [6.998, 6.386, 13.31], [8.088, 7.911, 11.08], [7.174, 10.285, 11.127], [3.679, 10.112, 8.476], [10.27, 10.38, 7.493], [7.501, 0.189, 9.574], [9.988, 9.17, 8.507], [6.169, 7.696, 7.093], [6.127, 0.39, 8.658], [6.821, 7.322, 10.22], [3.817, 4.423, 11.675], [9.416, 6.224, 5.736], [9.2, 7.764, 6.23], [9.63, 3.591, 10.403], [2.346, 5.059, 11.587], [6.928, 7.389, 15.918], [9.84, 10.014, 11.524], [1.471, 8.225, 10.434], [8.571, 9.499, 9.184], [10.389, 3.931, 9.032], [5.563, 7.432, 11.257], [8.34, 1.561, 9.687], [7.109, 5.756, 10.054], [2.642, 7.16, 9.975], [1.752, 6.301, 14.277], [9.216, 4.729, 6.389], [3.746, 9.859, 6.856], [6.428, 7.874, 8.716], [5.076, 3.48, 6.227], [2.205, 9.547, 6.315], [0.645, 10.102, 6.16], [0.906, 2.618, 6.49], [0.977, 9.071, 9.127], [0.717, 1.18, 5.688], [4.646, 4.582, 10.286], [3.995, 2.358, 6.756], [5.842, 6.102, 6.795], [2.51, 2.918, 6.364], [4.596, 0.791, 9.139], [4.167, 0.852, 10.69], [0.59, 2.769, 8.11], [10.373, 3.712, 5.813], [1.744, 9.106, 11.755], [10.183, 8.895, 5.464], [4.622, 7.566, 13.768], [6.871, 3.342, 10.83], [4.653, 5.304, 12.769], [9.822, 4.631, 22.714], [2.849, 0.352, 19.125], [8.145, 4.724, 19.02], [4.615, 6.004, 20.889], [1.074, 0.496, 23.006], [6.322, 8.404, 24.103], [2.818, 3.158, 24.106], [6.322, 9.878, 22.714], [4.477, 3.298, 20.346], [9.81, 2.178, 20.412], [6.322, 1.906, 22.521], [3.436, 1.678, 15.914], [1.174, 8.475, 20.331], [4.57, 1.861, 24.479], [1.072, 1.866, 24.479], [4.621, 0.841, 20.853], [6.32, 2.169, 20.358], [9.822, 3.16, 24.106], [2.824, 9.881, 22.72], [9.878, 7.312, 20.361], [6.319, 3.157, 24.105], [7.843, 4.849, 17.02], [1.072, 7.114, 24.479], [9.825, 8.409, 24.108], [4.661, 9.941, 19.295], [2.822, 1.908, 22.52], [6.055, 1.873, 16.152], [4.572, 0.494, 23.005], [4.57, 5.743, 22.999], [3.703, 6.124, 14.83], [6.325, 7.155, 22.517], [6.161, 5.9, 18.96], [8.068, 1.862, 24.477], [0.935, 9.966, 19.012], [9.749, 3.44, 18.819], [2.707, 2.021, 20.33], [8.073, 7.111, 24.472], [1.071, 5.748, 23.003], [6.334, 7.304, 20.412], [1.068, 4.308, 24.532], [8.033, 3.276, 20.645], [3.354, 7.355, 16.315], [7.551, 3.806, 14.614], [4.571, 4.302, 24.527], [0.993, 4.563, 19.005], [9.697, 0.684, 18.915], [9.828, 1.91, 22.522], [2.823, 8.407, 24.106], [6.596, 8.674, 18.604], [2.981, 4.222, 15.159], [6.434, 3.42, 18.708], [8.103, 0.727, 20.86], [8.07, 4.304, 24.528], [8.087, 6.058, 20.773], [9.824, 9.881, 22.719], [2.911, 5.537, 19.114], [0.99, 0.75, 20.797], [6.321, 4.628, 22.714], [2.848, 7.142, 20.416], [1.68, 9.374, 17.206], [4.574, 7.109, 24.472], [2.821, 7.158, 22.519], [9.833, 7.16, 22.52], [9.64, 8.752, 18.851], [8.071, 5.743, 23.001], [1.063, 6.018, 20.829], [2.819, 4.63, 22.717], [8.072, 0.493, 23.006], [4.574, 9.551, 24.53], [8.071, 9.553, 24.531], [1.074, 9.556, 24.536], [6.219, 3.776, 16.599], [4.662, 4.76, 19.214], [5.81, 9.865, 15.006], [1.645, 1.095, 11.926], [6.139, 1.877, 13.562], [9.34, 6.01, 15.004], [4.75, 8.556, 20.715], [4.51, 9.584, 17.162], [1.049, 3.296, 20.67], [0.313, 3.673, 14.135], [8.029, 8.626, 20.703], [6.528, 8.982, 16.529], [3.329, 8.228, 18.778], [9.878, 5.969, 18.883], [9.118, 10.196, 14.734], [2.819, 3.25, 16.641], [1.134, 4.501, 16.91], [0.572, 5.088, 15.074], [8.146, 9.953, 19.346], [8.524, 1.339, 14.697], [5.569, 5.279, 15.444], [0.287, 10.22, 13.914], [4.326, 4.042, 17.465], [2.232, 2.88, 18.518], [7.559, 5.746, 14.925], [8.231, 9.325, 13.426], [4.942, 1.029, 14.839]]}, "structure_after_r2SCAN": {"cell_angstrom": [10.5, 10.5, 30.0], "elements": "Si Si Si O O Si O Si O O O O O Si O Si O Si O O O Si O O Si O O O O O Si Si Si O Si Si O Si O O O O Si O Si O O O O O Si Si O O O Si Si O O O Si O O Si O O O O O O O O O O Hf O Hf Hf Hf O O Hf O O O O O O Hf Hf O Hf Hf O O Hf Hf O O Hf Hf Hf O O O Hf O Hf O Hf Hf O O O O O Hf O O Hf O O O O O O O O O O Hf O O O O O Hf O O Hf O O O Hf Ti O O O O O O O O O Nb O O Ti Ti O Nb Nb O O O O O Ti O Nb", "tags": "01111111100001010101110111110010001100111110011111000000000100001001011121112222112112211221212212122121211122121112112211112121121122212122222111111111111111111111111111", "positions_angstrom": [[6.223, 4.49, 6.833], [6.254, 4.423, 9.877], [8.399, 2.664, 10.834], [3.656, 2.891, 12.157], [8.509, 9.604, 16.486], [1.692, 5.902, 10.42], [1.157, 4.882, 9.327], [0.864, 10.214, 12.314], [0.523, 6.965, 10.875], [4.187, 0.811, 6.182], [7.568, 8.087, 6.284], [6.368, 3.982, 8.361], [7.666, 4.291, 6.085], [5.643, 6.679, 12.738], [9.73, 7.758, 7.765], [3.364, 1.313, 12.016], [4.166, 2.169, 8.376], [7.828, 2.249, 13.763], [9.373, 4.705, 8.019], [8.638, 2.229, 12.359], [6.808, 0.321, 18.976], [3.451, 8.343, 17.236], [4.89, 8.663, 6.637], [3.94, 0.578, 13.332], [8.437, 9.325, 11.764], [7.149, 6.237, 13.2], [8.136, 7.901, 11.039], [7.247, 10.284, 11.143], [3.679, 10.112, 8.476], [10.27, 10.38, 7.493], [7.504, 0.188, 9.571], [9.988, 9.17, 8.507], [6.169, 7.696, 7.093], [6.127, 0.39, 8.658], [6.853, 7.312, 10.206], [3.875, 4.388, 11.676], [9.416, 6.224, 5.736], [9.2, 7.764, 6.23], [9.655, 3.581, 10.406], [2.429, 5.074, 11.574], [7.262, 7.225, 15.857], [9.933, 9.983, 11.504], [1.527, 8.201, 10.385], [8.571, 9.499, 9.184], [10.389, 3.931, 9.032], [5.622, 7.402, 11.29], [8.347, 1.56, 9.646], [7.144, 5.748, 10.036], [2.677, 7.133, 9.889], [2.015, 5.935, 14.402], [9.216, 4.729, 6.389], [3.746, 9.859, 6.856], [6.428, 7.874, 8.716], [5.076, 3.48, 6.227], [2.205, 9.547, 6.315], [0.645, 10.102, 6.16], [0.906, 2.618, 6.49], [0.977, 9.071, 9.127], [0.717, 1.18, 5.688], [4.697, 4.551, 10.292], [3.995, 2.358, 6.756], [5.842, 6.102, 6.795], [2.51, 2.918, 6.364], [4.596, 0.791, 9.139], [4.218, 0.846, 10.698], [0.59, 2.769, 8.11], [10.373, 3.712, 5.813], [1.856, 9.069, 11.702], [10.183, 8.895, 5.464], [4.829, 7.405, 13.891], [6.934, 3.343, 10.852], [4.759, 5.229, 12.771], [10.202, 4.34, 22.706], [3.216, 0.068, 19.139], [8.532, 4.415, 19.018], [4.992, 5.713, 20.885], [1.453, 0.205, 22.999], [6.702, 8.114, 24.096], [3.198, 2.867, 24.098], [6.702, 9.587, 22.707], [4.854, 3.002, 20.358], [10.19, 1.876, 20.403], [6.701, 1.615, 22.513], [3.652, 1.335, 15.995], [1.532, 8.176, 20.328], [4.95, 1.57, 24.471], [1.452, 1.575, 24.471], [5.005, 0.549, 20.852], [6.69, 1.881, 20.342], [10.202, 2.869, 24.098], [3.203, 9.59, 22.712], [10.242, 7.022, 20.345], [6.699, 2.866, 24.098], [8.258, 4.541, 17.038], [1.452, 6.823, 24.472], [10.205, 8.118, 24.1], [5.029, 9.649, 19.314], [3.202, 1.618, 22.513], [6.266, 1.714, 16.101], [4.951, 0.203, 22.998], [4.949, 5.452, 22.992], [3.982, 5.847, 14.886], [6.705, 6.864, 22.509], [6.515, 5.619, 18.933], [8.448, 1.571, 24.469], [1.296, 9.677, 19.022], [10.144, 3.147, 18.825], [3.09, 1.736, 20.327], [8.453, 6.82, 24.465], [1.451, 5.457, 22.995], [6.701, 7.013, 20.392], [1.448, 4.017, 24.525], [8.411, 2.967, 20.64], [3.647, 7.011, 16.42], [7.763, 3.644, 14.578], [4.95, 4.012, 24.519], [1.377, 4.275, 19.031], [10.062, 0.394, 18.896], [10.208, 1.62, 22.515], [3.202, 8.116, 24.098], [6.934, 8.403, 18.586], [3.541, 3.858, 15.148], [6.796, 3.142, 18.708], [8.48, 0.418, 20.842], [8.45, 4.013, 24.521], [8.455, 5.766, 20.757], [10.204, 9.59, 22.711], [3.275, 5.269, 19.119], [1.357, 0.457, 20.793], [6.701, 4.337, 22.706], [3.214, 6.848, 20.419], [2.015, 9.072, 17.225], [4.953, 6.818, 24.465], [3.2, 6.867, 22.511], [10.212, 6.869, 22.512], [10.003, 8.461, 18.84], [8.45, 5.452, 22.994], [1.431, 5.724, 20.83], [3.198, 4.34, 22.71], [8.451, 0.202, 22.998], [4.954, 9.26, 24.523], [8.45, 9.262, 24.524], [1.454, 9.266, 24.528], [6.572, 3.586, 16.598], [5.031, 4.47, 19.219], [6.064, 9.698, 15.009], [1.737, 1.052, 11.963], [6.314, 1.705, 13.54], [9.544, 5.834, 14.896], [5.137, 8.273, 20.734], [4.827, 9.296, 17.171], [1.428, 3.006, 20.687], [0.56, 3.434, 14.229], [8.389, 8.334, 20.682], [6.805, 8.789, 16.505], [3.689, 7.967, 18.817], [10.264, 5.682, 18.876], [9.29, 10.053, 14.714], [3.159, 2.988, 16.63], [1.504, 4.22, 16.894], [0.702, 4.862, 15.164], [8.507, 9.662, 19.319], [8.72, 1.204, 14.668], [5.915, 5.137, 15.484], [0.441, 10.073, 13.892], [4.683, 3.802, 17.484], [2.627, 2.62, 18.546], [7.746, 5.601, 14.791], [8.36, 9.238, 13.399], [5.135, 0.84, 14.83]]}, "run_times": ["melt and quench of 2 cells with the learned potential PET-MAD, 64 runs (170 atoms): 3,146 to 6,176 s each on 4 vCPUs (AMD EPYC, Intel Xeon).", "r²SCAN relaxation, 128 runs (170 atoms): 121 to 944 s each on 16 vCPUs (AMD EPYC, Intel Xeon).", "HSE06 single point, 4 runs (170 atoms): 525 to 1,645 s each on 16 vCPUs (AMD EPYC, Intel Xeon)."]}